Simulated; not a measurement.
{"series": "A molecule breaks one of a surface atom's bonds (the etchant: H₂O; the proton's relay: H₂O; the surface: Si(100)-(2×1), with one OH and one H on each dimer, and every OH on the same side of the row; the site: 1; the atom's end groups: (OH); the atom's bonds to the solid: 3; the kind of bond: one to the solid)", "what_changes": "the bond", "about": "These values are gathered from the members' own records, and the series may have further members that aren't given here. A pair of members is compared in the methods that have both. The methods disagree on it if two put it in opposite orders, each by more than any stated margin, and it's otherwise too close to tell if one is within that margin. Signs are counted likewise. A percentage is null where the mean size is within the margin. Agreement between methods doesn't show that they're right.", "quantities": [{"quantity": "the barrier from the lowest earlier minimum on the surface to the saddle, in eV", "methods_and_checks": ["Plane-wave PAW DFT on slabs in the DFT code, with no zero-point terms. A learned potential proposed the structures, r²SCAN+rVV10 converged them, and any other method is a single point on those. Where 17 saddles from the same search were set against experiments, mostly for small molecules on silicon and metals, r²SCAN+rVV10's energy from the gas was off by 0.38 eV on average (70% of their mean size), and too low in 16. Against seven measured activation energies of eliminations from silanes, halodisilanes and germanes in the gas, r²SCAN+rVV10 with zero-point terms was off by 0.18 eV on average (8%), and missed our mark on the changes between like reactions (0.28 eV off, or about 100% of their mean size). On those molecules ωB97M-V (7%) and CCSD(T) (5%) met our marks. The highest step of one atom's removal didn't predict the measured activation energies of eight whole etches of Si and SiO₂, and missed our mark. Three of those, all by halogens or their atoms, had a stage for which no path to a stable product was found, and the other five were off by 0.8 eV on average (about 80%). RPBE has no dispersion term, so can put a state that dispersion binds, as it does a large adsorbed molecule, far too high. The methods' agreement is therefore also counted without it. A value “on a cluster” is a hybrid's on the slab, corrected to the named method on a cluster that is cut from it, and so isn't independent of that hybrid's."], "members": [{"member": "to *Si (a back bond)", "note": "Its own record lists a doubt.", "r²SCAN+rVV10": 1.71, "CCSD(T) on a cluster": 1.93, "HSE06-D3(BJ)": 1.89, "rev-vdW-DF2": 1.7, "RPBE": 2.02, "ωB97M-V": 1.81}, {"member": "to *SiH (a dimer bond)", "note": "Its own record lists a doubt.", "r²SCAN+rVV10": 1.67, "CCSD(T) on a cluster": 1.84, "HSE06-D3(BJ)": 1.72, "rev-vdW-DF2": 1.67, "RPBE": 2.04, "ωB97M-V": 1.71}], "agreement": {"margin": 0.03, "all methods but CCSD(T) on a cluster and RPBE": {"on_each_member's_sign": {"agree": 2, "disagree": 0}, "on_each_pair's_order": {"agree": 0, "disagree": 0, "too_close_to_tell": 1}}, "all methods": {"on_each_member's_sign": {"agree": 2, "disagree": 0}, "on_each_pair's_order": {"agree": 0, "disagree": 0, "too_close_to_tell": 1}}, "HSE06-D3(BJ) against r²SCAN+rVV10": {"on_each_member's_sign": {"agree": 2, "disagree": 0}, "on_each_pair's_order": {"agree": 1, "disagree": 0}, "mean_difference": 0.115, "mean_absolute_difference_as_percent_of_the_mean_size": 6.8, "mean_absolute_difference_in_changes_between_members_as_percent_of_their_mean_size": 325.0}, "rev-vdW-DF2 against r²SCAN+rVV10": {"on_each_member's_sign": {"agree": 2, "disagree": 0}, "on_each_pair's_order": {"agree": 0, "disagree": 0, "too_close_to_tell": 1}, "mean_difference": -0.005, "mean_absolute_difference_as_percent_of_the_mean_size": 0.3, "mean_absolute_difference_in_changes_between_members_as_percent_of_their_mean_size": 25.0}, "ωB97M-V against r²SCAN+rVV10": {"on_each_member's_sign": {"agree": 2, "disagree": 0}, "on_each_pair's_order": {"agree": 1, "disagree": 0}, "mean_difference": 0.07, "mean_absolute_difference_as_percent_of_the_mean_size": 4.1, "mean_absolute_difference_in_changes_between_members_as_percent_of_their_mean_size": 150.0}, "CCSD(T) on a cluster against r²SCAN+rVV10": {"on_each_member's_sign": {"agree": 2, "disagree": 0}, "on_each_pair's_order": {"agree": 1, "disagree": 0}, "mean_difference": 0.195, "mean_absolute_difference_as_percent_of_the_mean_size": 11.5, "mean_absolute_difference_in_changes_between_members_as_percent_of_their_mean_size": 125.0}, "RPBE against r²SCAN+rVV10": {"on_each_member's_sign": {"agree": 2, "disagree": 0}, "on_each_pair's_order": {"agree": 0, "disagree": 0, "too_close_to_tell": 1}, "mean_difference": 0.34, "mean_absolute_difference_as_percent_of_the_mean_size": 20.1, "mean_absolute_difference_in_changes_between_members_as_percent_of_their_mean_size": 150.0}}}, {"quantity": "the largest rise on the whole way from the reactants to the products, any desorption included, in eV", "methods_and_checks": ["Plane-wave PAW DFT on slabs in the DFT code, with no zero-point terms. A learned potential proposed the structures, r²SCAN+rVV10 converged them, and any other method is a single point on those. Where 17 saddles from the same search were set against experiments, mostly for small molecules on silicon and metals, r²SCAN+rVV10's energy from the gas was off by 0.38 eV on average (70% of their mean size), and too low in 16. Against seven measured activation energies of eliminations from silanes, halodisilanes and germanes in the gas, r²SCAN+rVV10 with zero-point terms was off by 0.18 eV on average (8%), and missed our mark on the changes between like reactions (0.28 eV off, or about 100% of their mean size). On those molecules ωB97M-V (7%) and CCSD(T) (5%) met our marks. The highest step of one atom's removal didn't predict the measured activation energies of eight whole etches of Si and SiO₂, and missed our mark. Three of those, all by halogens or their atoms, had a stage for which no path to a stable product was found, and the other five were off by 0.8 eV on average (about 80%). RPBE has no dispersion term, so can put a state that dispersion binds, as it does a large adsorbed molecule, far too high. The methods' agreement is therefore also counted without it. A value “on a cluster” is a hybrid's on the slab, corrected to the named method on a cluster that is cut from it, and so isn't independent of that hybrid's."], "members": [{"member": "to *Si (a back bond)", "note": "Its own record lists a doubt.", "r²SCAN+rVV10": 1.71, "CCSD(T) on a cluster": 1.93, "HSE06-D3(BJ)": 1.89, "rev-vdW-DF2": 1.7, "RPBE": 2.02, "ωB97M-V": 1.81}, {"member": "to *SiH (a dimer bond)", "note": "Its own record lists a doubt.", "r²SCAN+rVV10": 1.67, "CCSD(T) on a cluster": 1.84, "HSE06-D3(BJ)": 1.72, "rev-vdW-DF2": 1.67, "RPBE": 2.04, "ωB97M-V": 1.71}], "agreement": {"margin": 0.03, "all methods but CCSD(T) on a cluster and RPBE": {"on_each_member's_sign": {"agree": 2, "disagree": 0}, "on_each_pair's_order": {"agree": 0, "disagree": 0, "too_close_to_tell": 1}}, "all methods": {"on_each_member's_sign": {"agree": 2, "disagree": 0}, "on_each_pair's_order": {"agree": 0, "disagree": 0, "too_close_to_tell": 1}}, "HSE06-D3(BJ) against r²SCAN+rVV10": {"on_each_member's_sign": {"agree": 2, "disagree": 0}, "on_each_pair's_order": {"agree": 1, "disagree": 0}, "mean_difference": 0.115, "mean_absolute_difference_as_percent_of_the_mean_size": 6.8, "mean_absolute_difference_in_changes_between_members_as_percent_of_their_mean_size": 325.0}, "rev-vdW-DF2 against r²SCAN+rVV10": {"on_each_member's_sign": {"agree": 2, "disagree": 0}, "on_each_pair's_order": {"agree": 0, "disagree": 0, "too_close_to_tell": 1}, "mean_difference": -0.005, "mean_absolute_difference_as_percent_of_the_mean_size": 0.3, "mean_absolute_difference_in_changes_between_members_as_percent_of_their_mean_size": 25.0}, "ωB97M-V against r²SCAN+rVV10": {"on_each_member's_sign": {"agree": 2, "disagree": 0}, "on_each_pair's_order": {"agree": 1, "disagree": 0}, "mean_difference": 0.07, "mean_absolute_difference_as_percent_of_the_mean_size": 4.1, "mean_absolute_difference_in_changes_between_members_as_percent_of_their_mean_size": 150.0}, "CCSD(T) on a cluster against r²SCAN+rVV10": {"on_each_member's_sign": {"agree": 2, "disagree": 0}, "on_each_pair's_order": {"agree": 1, "disagree": 0}, "mean_difference": 0.195, "mean_absolute_difference_as_percent_of_the_mean_size": 11.5, "mean_absolute_difference_in_changes_between_members_as_percent_of_their_mean_size": 125.0}, "RPBE against r²SCAN+rVV10": {"on_each_member's_sign": {"agree": 2, "disagree": 0}, "on_each_pair's_order": {"agree": 0, "disagree": 0, "too_close_to_tell": 1}, "mean_difference": 0.34, "mean_absolute_difference_as_percent_of_the_mean_size": 20.1, "mean_absolute_difference_in_changes_between_members_as_percent_of_their_mean_size": 150.0}}}, {"quantity": "the saddle's energy from the gas, in eV", "methods_and_checks": ["Plane-wave PAW DFT on slabs in the DFT code, with no zero-point terms. A learned potential proposed the structures, r²SCAN+rVV10 converged them, and any other method is a single point on those. Where 17 saddles from the same search were set against experiments, mostly for small molecules on silicon and metals, r²SCAN+rVV10's energy from the gas was off by 0.38 eV on average (70% of their mean size), and too low in 16. Against seven measured activation energies of eliminations from silanes, halodisilanes and germanes in the gas, r²SCAN+rVV10 with zero-point terms was off by 0.18 eV on average (8%), and missed our mark on the changes between like reactions (0.28 eV off, or about 100% of their mean size). On those molecules ωB97M-V (7%) and CCSD(T) (5%) met our marks. The highest step of one atom's removal didn't predict the measured activation energies of eight whole etches of Si and SiO₂, and missed our mark. Three of those, all by halogens or their atoms, had a stage for which no path to a stable product was found, and the other five were off by 0.8 eV on average (about 80%). RPBE has no dispersion term, so can put a state that dispersion binds, as it does a large adsorbed molecule, far too high. The methods' agreement is therefore also counted without it. A value “on a cluster” is a hybrid's on the slab, corrected to the named method on a cluster that is cut from it, and so isn't independent of that hybrid's."], "members": [{"member": "to *Si (a back bond)", "note": "Its own record lists a doubt.", "r²SCAN+rVV10": 0.35, "CCSD(T) on a cluster": 0.73, "HSE06-D3(BJ)": 0.59, "rev-vdW-DF2": 0.43, "RPBE": 1.48, "ωB97M-V": 0.6}, {"member": "to *SiH (a dimer bond)", "note": "Its own record lists a doubt.", "r²SCAN+rVV10": 0.28, "CCSD(T) on a cluster": 0.59, "HSE06-D3(BJ)": 0.38, "rev-vdW-DF2": 0.35, "RPBE": 1.4, "ωB97M-V": 0.46}], "agreement": {"margin": 0.03, "all methods but CCSD(T) on a cluster and RPBE": {"on_each_member's_sign": {"agree": 2, "disagree": 0}, "on_each_pair's_order": {"agree": 1, "disagree": 0}}, "all methods": {"on_each_member's_sign": {"agree": 2, "disagree": 0}, "on_each_pair's_order": {"agree": 1, "disagree": 0}}, "HSE06-D3(BJ) against r²SCAN+rVV10": {"on_each_member's_sign": {"agree": 2, "disagree": 0}, "on_each_pair's_order": {"agree": 1, "disagree": 0}, "mean_difference": 0.17, "mean_absolute_difference_as_percent_of_the_mean_size": 54.0, "mean_absolute_difference_in_changes_between_members_as_percent_of_their_mean_size": 200.0}, "rev-vdW-DF2 against r²SCAN+rVV10": {"on_each_member's_sign": {"agree": 2, "disagree": 0}, "on_each_pair's_order": {"agree": 1, "disagree": 0}, "mean_difference": 0.075, "mean_absolute_difference_as_percent_of_the_mean_size": 23.8, "mean_absolute_difference_in_changes_between_members_as_percent_of_their_mean_size": 14.3}, "ωB97M-V against r²SCAN+rVV10": {"on_each_member's_sign": {"agree": 2, "disagree": 0}, "on_each_pair's_order": {"agree": 1, "disagree": 0}, "mean_difference": 0.215, "mean_absolute_difference_as_percent_of_the_mean_size": 68.3, "mean_absolute_difference_in_changes_between_members_as_percent_of_their_mean_size": 100.0}, "CCSD(T) on a cluster against r²SCAN+rVV10": {"on_each_member's_sign": {"agree": 2, "disagree": 0}, "on_each_pair's_order": {"agree": 1, "disagree": 0}, "mean_difference": 0.345, "mean_absolute_difference_as_percent_of_the_mean_size": 109.5, "mean_absolute_difference_in_changes_between_members_as_percent_of_their_mean_size": 100.0}, "RPBE against r²SCAN+rVV10": {"on_each_member's_sign": {"agree": 2, "disagree": 0}, "on_each_pair's_order": {"agree": 1, "disagree": 0}, "mean_difference": 1.12, "mean_absolute_difference_as_percent_of_the_mean_size": 357.1, "mean_absolute_difference_in_changes_between_members_as_percent_of_their_mean_size": 14.3}}}, {"quantity": "the adsorption energy, in eV", "methods_and_checks": ["Plane-wave PAW DFT on slabs in the DFT code, with no zero-point terms. A learned potential proposed the structures, r²SCAN+rVV10 converged them, and any other method is a single point on those. Where 17 saddles from the same search were set against experiments, mostly for small molecules on silicon and metals, r²SCAN+rVV10's energy from the gas was off by 0.38 eV on average (70% of their mean size), and too low in 16. Against seven measured activation energies of eliminations from silanes, halodisilanes and germanes in the gas, r²SCAN+rVV10 with zero-point terms was off by 0.18 eV on average (8%), and missed our mark on the changes between like reactions (0.28 eV off, or about 100% of their mean size). On those molecules ωB97M-V (7%) and CCSD(T) (5%) met our marks. The highest step of one atom's removal didn't predict the measured activation energies of eight whole etches of Si and SiO₂, and missed our mark. Three of those, all by halogens or their atoms, had a stage for which no path to a stable product was found, and the other five were off by 0.8 eV on average (about 80%). RPBE has no dispersion term, so can put a state that dispersion binds, as it does a large adsorbed molecule, far too high. The methods' agreement is therefore also counted without it. A value “on a cluster” is a hybrid's on the slab, corrected to the named method on a cluster that is cut from it, and so isn't independent of that hybrid's."], "members": [{"member": "to *Si (a back bond)", "note": "Its own record lists a doubt.", "r²SCAN+rVV10": -1.36, "CCSD(T) on a cluster": -1.2, "HSE06-D3(BJ)": -1.29, "rev-vdW-DF2": -1.28, "ωB97M-V": -1.21}, {"member": "to *SiH (a dimer bond)", "note": "Its own record lists a doubt.", "r²SCAN+rVV10": -1.39, "CCSD(T) on a cluster": -1.25, "HSE06-D3(BJ)": -1.33, "rev-vdW-DF2": -1.31, "RPBE": -0.65, "ωB97M-V": -1.25}]}, {"quantity": "the reaction energy, in eV", "methods_and_checks": ["Plane-wave PAW DFT on slabs in the DFT code, with no zero-point terms. A learned potential proposed the structures, r²SCAN+rVV10 converged them, and any other method is a single point on those. Where 17 saddles from the same search were set against experiments, mostly for small molecules on silicon and metals, r²SCAN+rVV10's energy from the gas was off by 0.38 eV on average (70% of their mean size), and too low in 16. Against seven measured activation energies of eliminations from silanes, halodisilanes and germanes in the gas, r²SCAN+rVV10 with zero-point terms was off by 0.18 eV on average (8%), and missed our mark on the changes between like reactions (0.28 eV off, or about 100% of their mean size). On those molecules ωB97M-V (7%) and CCSD(T) (5%) met our marks. The highest step of one atom's removal didn't predict the measured activation energies of eight whole etches of Si and SiO₂, and missed our mark. Three of those, all by halogens or their atoms, had a stage for which no path to a stable product was found, and the other five were off by 0.8 eV on average (about 80%). RPBE has no dispersion term, so can put a state that dispersion binds, as it does a large adsorbed molecule, far too high. The methods' agreement is therefore also counted without it. A value “on a cluster” is a hybrid's on the slab, corrected to the named method on a cluster that is cut from it, and so isn't independent of that hybrid's."], "members": [{"member": "to *Si (a back bond)", "note": "Its own record lists a doubt. It's to the lowest product found. The path's own is -0.45 eV in r²SCAN+rVV10.", "r²SCAN+rVV10": -0.61, "CCSD(T) on a cluster": -0.53, "HSE06-D3(BJ)": -0.4, "rev-vdW-DF2": -0.5, "RPBE": 0.08, "ωB97M-V": -0.63}, {"member": "to *SiH (a dimer bond)", "note": "Its own record lists a doubt.", "r²SCAN+rVV10": -1.06, "CCSD(T) on a cluster": -1.08, "HSE06-D3(BJ)": -0.9, "rev-vdW-DF2": -0.91, "RPBE": -0.29, "ωB97M-V": -1.16}], "agreement": {"margin": 0.03, "all methods but CCSD(T) on a cluster and RPBE": {"on_each_member's_sign": {"agree": 2, "disagree": 0}, "on_each_pair's_order": {"agree": 1, "disagree": 0}}, "all methods": {"on_each_member's_sign": {"agree": 1, "disagree": 1}, "on_each_pair's_order": {"agree": 1, "disagree": 0}}, "HSE06-D3(BJ) against r²SCAN+rVV10": {"on_each_member's_sign": {"agree": 2, "disagree": 0}, "on_each_pair's_order": {"agree": 1, "disagree": 0}, "mean_difference": 0.185, "mean_absolute_difference_as_percent_of_the_mean_size": 22.2, "mean_absolute_difference_in_changes_between_members_as_percent_of_their_mean_size": 11.1}, "rev-vdW-DF2 against r²SCAN+rVV10": {"on_each_member's_sign": {"agree": 2, "disagree": 0}, "on_each_pair's_order": {"agree": 1, "disagree": 0}, "mean_difference": 0.13, "mean_absolute_difference_as_percent_of_the_mean_size": 15.6, "mean_absolute_difference_in_changes_between_members_as_percent_of_their_mean_size": 8.9}, "ωB97M-V against r²SCAN+rVV10": {"on_each_member's_sign": {"agree": 2, "disagree": 0}, "on_each_pair's_order": {"agree": 1, "disagree": 0}, "mean_difference": -0.06, "mean_absolute_difference_as_percent_of_the_mean_size": 7.2, "mean_absolute_difference_in_changes_between_members_as_percent_of_their_mean_size": 17.8}, "CCSD(T) on a cluster against r²SCAN+rVV10": {"on_each_member's_sign": {"agree": 2, "disagree": 0}, "on_each_pair's_order": {"agree": 1, "disagree": 0}, "mean_difference": 0.03, "mean_absolute_difference_as_percent_of_the_mean_size": 6.0, "mean_absolute_difference_in_changes_between_members_as_percent_of_their_mean_size": 22.2}, "RPBE against r²SCAN+rVV10": {"on_each_member's_sign": {"agree": 1, "disagree": 1}, "on_each_pair's_order": {"agree": 1, "disagree": 0}, "mean_difference": 0.73, "mean_absolute_difference_as_percent_of_the_mean_size": 87.4, "mean_absolute_difference_in_changes_between_members_as_percent_of_their_mean_size": 17.8}}}]}